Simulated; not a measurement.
{"formula": "LiBO2", "space_group": "P2_1/c", "property": "relaxed structure and ground state", "method": {"name": "PBEsol", "program": "VASP 6.6.1", "in_general": "The crystal is relaxed with density functional theory in VASP, a plane-wave PAW code, using PBEsol, a GGA functional, with spin. DFT starts from a learned potential's guess (PET-MAD or PET-OMat) where that lies near the starting structure, and from the starting structure too where the guess goes far. A few collinear magnetic orders are tried wherever a moment survives, and the relaxation keeps the starting symmetry unless such an order lowers it. All this is at 0 K, for perfectly ordered crystals, without zero-point energy, spin–orbit coupling, a Hubbard U or long-range dispersion forces. VASP gives the energies, forces and stresses, and our own optimiser moves the atoms and the cell, with the stress corrected for the finite cutoff."}, "values": {"volume_Å3_per_atom": 9.37, "density_g_per_cm3": 2.2, "formation_energy_eV_per_atom": -2.421, "band_gap_eV": 5.4, "least_direct_gap_eV": 5.4, "magnetic_order": "none"}, "structure": {"cell": {"a": 5.793, "b": 4.362, "c": 6.47, "beta": 113.53}, "sites": [["Li", "4e", 0.0639, 0.214, 0.152], ["B", "4e", 0.3744, 0.6776, 0.2253], ["O", "4e", 0.1419, 0.7223, 0.6773], ["O", "4e", 0.4133, 0.1426, 0.7382]], "relaxed_in": "PBEsol", "starting_structure": "a measured one from the Crystallography Open Database", "before_relaxation": {"space_group": "P2_1/c", "cell": {"a": 5.838, "b": 4.348, "c": 6.449, "beta": 115.12}, "sites": [["Li", "4e", 0.0678, 0.2131, 0.1563], ["B", "4e", 0.3767, 0.6735, 0.228], ["O", "4e", 0.1452, 0.7259, 0.6831], ["O", "4e", 0.4154, 0.145, 0.7408]]}}, "measured": ["Measured at an unlisted temperature: a = 5.838 Å, b = 4.348 Å, c = 6.449 Å and β = 115.12° (Zachariasen, Acta Crystallographica 17, 749, 1964; COD 2310701). The relaxed volume is 1.1% larger. In the measured cell, the relaxed fractional coordinates put every atom within 0.04 Å of its measured place."], "notes_on_the_results": {"notes": ["Relaxed LiBO₂: space group P2_1/c, 16 atoms in the primitive cell, 9.37 Å³ per atom, 2.20 g/cm³", "Neighbours: Li has 5 O (4 at 1.94 to 1.98 and 1 at 2.49 Å). B has 3 O (1 at 1.33, 1 at 1.40 and 1 at 1.41 Å). O1 has 1 B at 1.33 Å and 4 Li (3 at 1.94 to 1.98 and 1 at 2.49 Å). O2 has 2 B at 1.40 and 1.41 Å (132° apart) and 1 Li at 1.97 Å. The shortest Li–Li distance is 2.60 Å and Li–B 2.62 Å.", "Formation energy: −2.421 eV per atom, from bcc Li (space group Im-3m), α-rhombohedral B (space group R-3m) and O₂ molecules.", "Magnetism: no moments survive from a start with parallel spins.", "Band gap (PBEsol): 5.40 eV, direct, at Γ."]}, "run_times": {"this_calculation": ["VASP, PBEsol single point, 2 runs (16 atoms): 17 s (36 k-points, spin-polarised, light settings) and 30 s (144 k-points) on 32 vCPUs (AMD EPYC).", "The learned potential PET-OMat, finite-difference Hessian to precondition DFT's relaxation (16 atoms): 9 s on 4 vCPUs (Intel Xeon).", "VASP, PBEsol relaxation (16 atoms, 36 k-points, 3 steps): 34 s on 32 vCPUs (AMD EPYC).", "VASP, PBEsol single point with band energies (16 atoms, 64 k-points, bands at 140 k-points): 65 s on 32 vCPUs (AMD EPYC).", "Together these used 78 vCPU-minutes."]}}